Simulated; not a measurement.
{"formula": "CoRh5Ga6", "space_group": "Immm", "property": "electric field gradients and quadrupole couplings", "method": {"name": "r²SCAN", "program": "dft", "known_error": "In our tests on 74 crystals, none a known magnet or with a U, 83 quadrupole couplings lay typically 10% from the measured ones, but small ones can be far off, and in four salts with nearly degenerate d orbitals Fe's Mössbauer splittings were mostly 1.6 to 3 times too large."}, "notes": ["The gradients are for atoms at rest. Vzz is the tensor's principal value of largest size. A coupling is the size of eQVzz/h, for the isotope's tabulated quadrupole moment Q (Stone, IAEA, INDC(NDS)-0833, 2021). A site's number counts its element's sites in the structure's order.", "The gradients are those of the magnetic state, whose order, uneven filling of the orbitals or slight distortion can give a site a gradient or an asymmetry that the structure's symmetry forbids. Where it makes a site's atoms differ, the largest is given. An NQR line leaves out the hyperfine field of that order, which would split it.", "The remaining notes are on the crystal's structure and ground state.", "r²SCAN puts the magnetic metals Cr, Fe and Co too low in energy beside many of their compounds, so one that has been made can seem unstable, most of all where that element is among its competing phases.", "r²SCAN can give a metal moments that are too large, or that the real one lacks, and can choose the wrong order."], "caution": "Some of these results are doubtful; see the notes after them.", "structure": {"cell": {"a": 4.219, "b": 5.973, "c": 12.677}, "sites": [["Co", "2a", 0, 0, 0], ["Rh", "2d", 0.5, 0, 0.5], ["Rh", "4i", 0, 0, 0.3344], ["Rh", "4j", 0.5, 0, 0.1683], ["Ga", "4h", 0, 0.2581, 0.5], ["Ga", "8l", 0, 0.2461, 0.1638]], "relaxed_in": "r²SCAN", "starting_structure": "a calculated one from the Alexandria database"}, "values": {"sites": {"Co": {"Vzz_1e21_V_per_m2": -0.95, "asymmetry": 0.6, "isotope": "59Co", "quadrupole_coupling_size_MHz": 9.66, "highest_NQR_line_MHz": 1.99}, "Rh1": {"Vzz_1e21_V_per_m2": 1.65, "asymmetry": 0.47}, "Rh2": {"Vzz_1e21_V_per_m2": 0.55, "asymmetry": 0.49}, "Rh3": {"Vzz_1e21_V_per_m2": 0.92, "asymmetry": 0.39}, "Ga1": {"Vzz_1e21_V_per_m2": 1.29, "asymmetry": 0.75, "Vzz_axis": "along a", "isotope": "69Ga", "quadrupole_coupling_size_MHz": 5.35, "highest_NQR_line_MHz": 2.91}, "Ga2": {"Vzz_1e21_V_per_m2": 1.2, "asymmetry": 0.1, "Vzz_axis": "along its bonds to Co and Rh", "isotope": "69Ga", "quadrupole_coupling_size_MHz": 4.96, "highest_NQR_line_MHz": 2.48}}}, "ground_state": {"method": "r²SCAN", "program": "dft", "energy_above_hull_meV_per_atom": 7, "magnetic_order": "antiferromagnetic"}, "notes_on_the_results": {"notes": ["By Löwdin's projections, Ga1's p orbital along the axis of Vzz holds 0.75 electrons, and the two across it 0.75 each on average; Ga2's p orbital along the axis of Vzz holds 0.73 electrons, and the two across it 0.74 each on average. These counts move charge from anions to cations, so they compare only between sites with like neighbours, and to about 0.03 electron. In our tests an imbalance of under 0.2 electron followed the gradient poorly.", "At Co, Rh1, Rh2 and Rh3, a coarser mesh of k-points may change the gradient by up to a quarter, or by 0.04 × 10²¹ V/m² where it is small."]}, "run_times": {"this_property": ["r²SCAN single point with electric field gradients, 2 runs (24 atoms, spin-polarised): 2.0 min (288 k-points) and 2.6 min (576 k-points) on 16 vCPUs (AMD EPYC).", "r²SCAN single point (24 atoms, 288 k-points, spin-polarised): 2.3 min on 16 vCPUs (AMD EPYC).", "Together these used 1.8 vCPU-hours."]}}